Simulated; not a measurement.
{"formula": "LiMnFeF6", "space_group": "P321", "property": "electric field gradients and quadrupole couplings", "method": {"name": "r²SCAN+U (U = 1.7 eV on Mn and 2.5 eV on Fe)", "program": "dft", "known_error": "In our tests on 74 crystals, none a known magnet or with a U, 83 quadrupole couplings lay typically 10% from the measured ones, but small ones can be far off, and in four salts with nearly degenerate d orbitals Fe's Mössbauer splittings were mostly 1.6 to 3 times too large."}, "notes": ["The gradients are for atoms at rest. Vzz is the tensor's principal value of largest size. A coupling is the size of eQVzz/h, for the isotope's tabulated quadrupole moment Q (Stone, IAEA, INDC(NDS)-0833, 2021). A site's number counts its element's sites in the structure's order.", "The gradients are those of the magnetic state, whose order, uneven filling of the orbitals or slight distortion can give a site a gradient or an asymmetry that the structure's symmetry forbids. Where it makes a site's atoms differ, the largest is given. An NQR line leaves out the hyperfine field of that order, which would split it.", "The remaining notes are on the crystal's structure and ground state.", "In our tests on five chlorides and bromides, the gap in r²SCAN with a U was up to 1.5 eV too narrow. We have tested no fluoride, whose gap may be several eV too narrow.", "r²SCAN+U can choose the wrong magnetic order, or give one to a crystal that really has none."], "caution": "The crystal's structure or ground state is in some doubt; see the notes after the results.", "values": {"sites": {"Li": {"Vzz_1e21_V_per_m2": -0.046, "asymmetry": 0.15, "isotope": "7Li", "quadrupole_coupling_size_MHz": 0.045, "highest_NQR_line_MHz": 0.023}, "Mn": {"Vzz_1e21_V_per_m2": 0.51, "asymmetry": 0.61, "Vzz_axis": "at right angles to c", "isotope": "55Mn", "quadrupole_coupling_size_MHz": 4.03, "highest_NQR_line_MHz": 1.14}, "Fe1": {"Vzz_1e21_V_per_m2": 1.29, "asymmetry": 0.0}, "Fe2": {"Vzz_1e21_V_per_m2": 1.3, "asymmetry": 0.0}, "F1": {"Vzz_1e21_V_per_m2": -6.1, "asymmetry": 0.73}, "F2": {"Vzz_1e21_V_per_m2": 7.39, "asymmetry": 0.6}, "F3": {"Vzz_1e21_V_per_m2": 6.73, "asymmetry": 0.72}}}, "structure": {"cell": {"a": 8.715, "c": 4.721}, "sites": [["Li", "3e", 0.2959, 0, 0], ["Mn", "3f", 0.6367, 0, 0.5], ["Fe", "1b", 0, 0, 0.5], ["Fe", "2d", "1/3", "2/3", 0.9997], ["F", "6g", 0.0993, 0.8849, 0.7271], ["F", "6g", 0.1213, 0.5415, 0.7697], ["F", "6g", 0.2213, 0.7689, 0.2265]], "relaxed_in": "r²SCAN+U (U = 1.7 eV on Mn and 2.5 eV on Fe)", "starting_structure": "a calculated one from the Materials Project"}, "ground_state": {"method": "r²SCAN+U", "program": "dft", "energy_above_hull_meV_per_atom": 12, "magnetic_order": "ferrimagnetic"}, "notes_on_the_results": {"notes": ["By Löwdin's projections, Mn's d orbitals hold 5.16 electrons, and dxy + dx²−y² − (dxz + dyz)/2 − dz² is 0.00, with z along the axis of Vzz. These counts move charge from anions to cations, so they compare only between sites with like neighbours, and to about 0.03 electron. A positive imbalance makes Vzz more positive, but uneven p orbitals, which aren't counted, often outweigh it.", "The remaining notes are on the crystal's structure and ground state.", "The crystal lies 12 meV per atom above another structure of this formula, one from the Materials Project in space group P321 too but with its atoms arranged differently."]}, "run_times": {"this_property": ["r²SCAN+U single point with electric field gradients (27 atoms, 180 k-points, spin-polarised): 74 s on 16 vCPUs (AMD EPYC).", "r²SCAN+U single point (27 atoms, 180 k-points, spin-polarised): 56 s on 16 vCPUs (AMD EPYC).", "Together these used 35 vCPU-minutes."]}}